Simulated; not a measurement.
{"formula": "TlEu(SO4)2", "space_group": "P2/c", "property": "band gap", "method": {"name": "HSE06, without phonons or spin–orbit coupling", "program": "dft", "known_error": "We have no test on trivalent europium, whose empty 4f level may set the gap, and in our tests on three chalcogenides of divalent europium, whose gaps start from 4f levels, HSE06 was 1 to 1.5 eV narrower than the measured gap."}, "notes": ["The least direct gap is taken within one spin.", "Spin–orbit coupling, which is left out, splits a partly filled f shell, and may change this gap markedly.", "Coordinates of k are in the reciprocal axes of the conventional cell.", "The remaining notes are on the crystal's structure and ground state.", "r²SCAN puts Eu's filled 4f levels too high, which narrows the gap of a compound of divalent Eu or closes it, and its volume can be 5% too small. It also binds trivalent Eu too weakly, by about 0.6 eV for each Eu atom beyond its usual error, in our test against measurement.", "r²SCAN can choose the wrong magnetic order, or give one to a crystal that really has none."], "caution": "The crystal's structure or ground state is in some doubt; see the notes after the results.", "values": {"band_gap_eV": 2.69, "gap_type": "between opposite spins", "valence_top_at": "zone-boundary point k = (0, 0.5, 0)", "conduction_bottom_at": "zone-boundary point k = (0.5, 0, 0)", "least_direct_gap_eV": 2.73, "least_direct_gap_at": "zone-boundary point k = (0, 0.5, 0)", "band_gap_with_spin_orbit_eV": null}, "structure": {"cell": {"a": 8.827, "b": 5.228, "c": 7.842, "beta": 95.22}, "sites": [["Tl", "2e", 0, 0.1911, 0.25], ["Eu", "2f", 0.5, 0.1069, 0.25], ["S", "4g", 0.2793, 0.3175, 0.8434], ["O", "4g", 0.1379, 0.3066, 0.9233], ["O", "4g", 0.2754, 0.1527, 0.6881], ["O", "4g", 0.3168, 0.4161, 0.2997], ["O", "4g", 0.412, 0.2095, 0.9567]], "relaxed_in": "r²SCAN", "starting_structure": "a guess, made by putting other elements into another crystal's structure, and relaxing or resizing it with learned potentials"}, "ground_state": {"method": "r²SCAN", "program": "dft", "energy_above_hull_meV_per_atom": 0, "band_gap_eV": 0.57, "band_gap_with_spin_orbit_eV": 0.57, "magnetic_order": "ferromagnetic", "kind_of_order_is_decided_in_this_method": false}, "notes_on_the_results": {"notes": ["The valence top is in the minority spin, and the conduction bottom in the other.", "HSE06 with spin–orbit coupling isn't set up here for magnets. The change that the coupling makes in r²SCAN would leave a gap of 2.69 eV, but what it does to this partly filled shell there needn't hold in HSE06.", "The remaining notes are on the crystal's structure and ground state.", "Its Eu has a moment of about 6 μB, which marks it as trivalent, or nearly so. The real trivalent ion has no moment in its ground state, since its orbital moment, which is left out here, cancels its spin. r²SCAN also puts its one empty majority-spin 4f level at or just above the Fermi level, which closes any real gap or makes it far too narrow.", "The magnetic order is undecided, since the lowest states are too close to rank with confidence."]}, "run_times": {"this_property": ["HSE06 single point with band energies (24 atoms, 24 k-points, bands at 6 k-points, spin-polarised): 55 s on 16 vCPUs (AMD EPYC)."]}}